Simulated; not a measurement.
{"formula": "Pr3OsO7", "space_group": "Cmcm", "property": "refractive index and optical absorption", "method": {"name": "r²SCAN by independent particles, moved to HSE06's gap, without excitons, local fields, phonons or spin–orbit coupling", "program": "our DFT code", "known_error": "We have no test on magnets or with 4f electrons held in the core, and in our tests on 54 other crystals with direct gaps over 1.2 eV, it missed the refractive index measured below the gap by 3% on average."}, "notes": ["In a magnet one shift for all transitions is crude, and those within an ion's own shell, which colour many such crystals, are missing. If p, d or f levels of Os form a band edge, spin–orbit coupling mixes them, which can brighten a weak or forbidden transition, though not one that parity forbids, and can shrink the spread between polarisations. The 4f electrons of Pr are held in the core, so every transition from or to them is missing, and the real crystal can absorb light below these onsets.", "Spin–orbit coupling, which is left out, may change the gap and this spectrum.", "Spin–orbit coupling, which is left out, may lower the onsets.", "The onsets share the error of HSE06's gap. In our one test on a magnet of a 4d or 5d metal HSE06's gap was about 2 eV wider than the measured one, and in 44 magnetic insulators of 3d metals it missed by 0.7 eV on average.", "The remaining notes are on the crystal's structure and ground state.", "Pr is calculated as trivalent, with its 4f electrons held in the core, so their moment and levels are left out. Its PAW file is pslibrary's, regenerated with an added f projector that was set by agreement with VASP.", "Pr's filled 4f level can really lie above the anions' bands, and narrow the gap greatly.", "With spin–orbit coupling a gap in r²SCAN is usually too narrow, so it needn't be nearer the real one than the gap without.", "The ground state's values with spin–orbit coupling are our DFT code's without it, plus the changes that VASP finds in r²SCAN, since our DFT code can't add it with our PAW files that hold 4f electrons in the core.", "The magnetic orders were compared without spin–orbit coupling, which is strong on Os, and can change which is lowest.", "r²SCAN can choose the wrong magnetic order, or give one to a crystal that really has none."], "caution": "Some of these results are doubtful; see the notes after them.", "values": {"refractive_index_at_long_wavelengths": 2.22, "electronic_permittivity": 4.91, "refractive_index_at_589_nm": 2.34, "refractive_index_at_589_nm_by_polarisation": {"along a": 2.28, "along b": 2.28, "along c": 2.46}, "birefringence_at_long_wavelengths": 0.093, "birefringence_at_589_nm": 0.185, "abbe_number": null, "onset_of_direct_absorption_at_1_per_μm_eV": 2.62, "onset_above_band_gap_eV": 0.17, "onset_of_direct_absorption_at_10_per_μm_eV": 2.91, "direct_absorption_at_589_nm_per_μm": 0, "efficiency_of_an_ideal_solar_cell_0.5_μm_thick_by_direct_absorption_percent": 8.8}, "structure": {"cell": {"a": 11.078, "b": 7.501, "c": 7.592}, "sites": [["Pr", "4a", 0, 0, 0], ["Pr", "8g", 0.2229, 0.3078, 0.25], ["Os", "4b", 0, 0.5, 0], ["O", "4c", 0, 0.4271, 0.25], ["O", "8g", 0.1313, 0.0282, 0.25], ["O", "16h", 0.124, 0.3157, 0.5381]], "relaxed_in": "r²SCAN", "starting_structure": "a calculated one from the Materials Project"}, "ground_state": {"method": "r²SCAN", "program": "our DFT code", "energy_above_hull_meV_per_atom": 0, "magnetic_order_without_4f_moments": "antiferromagnetic"}, "notes_on_the_results": {"notes": ["Every transition is moved up by 1.22 eV, which makes the least direct gap 2.47 eV, as in HSE06. That is also its band gap, to within 0.02 eV.", "The transition across r²SCAN's least direct gap is forbidden or nearly so: its Kane energy 2|p|²/m is under 0.01 eV. The first transition at that point whose mean Kane energy is 1 eV or more lies 2.96 eV higher.", "Some polarisation reaches 1 per μm at 2.60 eV, and at 2.68 eV all of them do, a spread of 0.09 eV. By axis, it is first reached at 2.61 eV along a, 2.64 eV along b and 2.62 eV along c.", "Up to 9 eV, the mean ε₂, smoothed, has peaks of 3.8 at 3.0 eV and 4.0 at 5.0 eV.", "The mean index rises by 0.1909 from 656 to 486 nm, for an Abbe number of 7.0, which doesn't count, since the crystal absorbs at or near those wavelengths.", "Sunlight (AM1.5G) offers 6.8 mA/cm² above the band gap of 2.45 eV, of which a film 500 nm thick on a mirror, with no reflection at its front, absorbs 4.5. With only the radiative loss of a perfect absorber with that gap, a film's efficiency would be 8.8%.", "The order of its spins splits polarisations that the given structure makes alike, so the spread of the onsets is unsure, and the birefringence may owe something to that order.", "The remaining notes are on the crystal's structure and ground state.", "The ground state's band edges weren't searched for again with spin–orbit coupling, so its gap with that may be too wide.", "Without a U, the gap in r²SCAN of a compound with moments on an open d shell can be several times too narrow."]}, "run_times": {"this_property": ["Our DFT code, HSE06 single point with band energies (44 atoms, 12 k-points, bands at 7 k-points, spin-polarised): 14 min on 32 vCPUs (AMD EPYC).", "Our DFT code, r²SCAN single point with independent-particle optics, 2 runs (44 atoms, 75 k-points, spin-polarised): 78 s (1 k-point for the optics, 137 empty bands) and 45 min (214 empty bands) on 16 vCPUs (AMD EPYC).", "Together these used 20 vCPU-hours."]}}